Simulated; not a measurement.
{"formula": "ZrTaNb2", "space_group": "P4/mmm", "property": "Bader charges", "method": {"name": "r²SCAN, with Bader's analysis of the density", "program": "our DFT code", "known_error": "In our tests on over 100 crystals, our DFT code's and VASP's mean charges of an element differed by 0.01 e in the median, and by about 0.3 e at most, in perchlorates, where our DFT code's match a calculation with all the electrons."}, "notes": ["A Bader charge is not an oxidation state: in a salt it's usually smaller, and in an alloy it also counts how the atoms share the space.", "Our own script averages the atoms' charges, and gives any maximum of the density on a bond between two like atoms of a non-metal or metalloid to those atoms.", "Electrons between the atoms, as in an electride, count as an atom's unless the density has a maximum there.", "The values leave out spin–orbit coupling."], "values": {"mean_charges_e": {"Zr": 0.74, "Ta": -0.17, "Nb": -0.28}, "mean_basin_volumes_Å3": {"Zr": 17.5, "Ta": 19.2, "Nb": 20.1}}, "structure": {"cell": {"a": 3.339, "c": 6.902}, "sites": [["Zr", "1a", 0, 0, 0], ["Ta", "1b", 0, 0, 0.5], ["Nb", "2h", 0.5, 0.5, 0.2722]], "relaxed_in": "r²SCAN", "starting_structure": "a calculated one from the Alexandria database"}, "ground_state": {"method": "r²SCAN", "program": "our DFT code", "energy_above_hull_meV_per_atom": 79, "magnetic_order": "none"}, "run_times": {"this_property": ["Our DFT code, r²SCAN single point with Bader charges (4 atoms, 2,700 k-points): 17 s on 4 vCPUs (AMD EPYC)."]}}